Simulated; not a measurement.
{"formula": "NiP4O12", "space_group": "C2/c", "property": "electric field gradients and quadrupole couplings", "method": {"name": "r²SCAN+U (U = 2.4 eV on Ni)", "program": "our DFT code", "known_error": "In our tests on 74 crystals, none a known magnet or with a U, 83 quadrupole couplings lay typically 10% from the measured ones, but small ones can be far off, and in four salts with nearly degenerate d orbitals Fe's Mössbauer splittings were mostly 1.6 to 3 times too large."}, "notes": ["The gradients are for atoms at rest. Vzz is the tensor's principal value of largest size. A coupling is the size of eQVzz/h, for the isotope's tabulated quadrupole moment Q (Stone, IAEA, INDC(NDS)-0833, 2021). A site's number counts its element's sites in the structure's order.", "The gradient at Ni is less sure than the known error says. In our repeats of gradients over 0.3 × 10²¹ V/m² that passed our other checks, our DFT code's and VASP's sizes differed by over a quarter at 17 of 48 sites of Ni and 12 of 44 of Ir, against 4% of all others.", "The gradients are those of the magnetic state, whose order, uneven filling of the orbitals or slight distortion can give a site a gradient or an asymmetry that the structure's symmetry forbids. Where it makes a site's atoms differ, the largest is given. An NQR line leaves out the hyperfine field of that order, which would split it.", "The remaining notes are on the crystal's structure and ground state.", "In our tests on oxides, the gap in r²SCAN with a U missed measured ones by 0.5 eV on average, and was about as often too wide as too narrow.", "r²SCAN+U can choose the wrong magnetic order, or give one to a crystal that really has none."], "caution": "The crystal's structure or ground state is in some doubt; see the notes after the results.", "structure": {"cell": {"a": 12.362, "b": 7.676, "c": 10.018, "beta": 116.48}, "sites": [["Ni", "4c", 0.25, 0.25, 0], ["P", "8f", 0.0111, 0.2497, 0.0159], ["P", "8f", 0.1812, 0.0133, 0.6861], ["O", "8f", -0.0029, 0.4177, 0.411], ["O", "8f", 0.0675, 0.1119, 0.1505], ["O", "8f", 0.0787, 0.2366, 0.9235], ["O", "8f", 0.1216, 0.1781, 0.5793], ["O", "8f", 0.2356, 0.0664, 0.8437], ["O", "8f", 0.232, 0.4282, 0.8617]], "relaxed_in": "r²SCAN+U (U = 2.4 eV on Ni)", "starting_structure": "a calculated one from the Materials Project"}, "values": {"sites": {"Ni": {"Vzz_1e21_V_per_m2": -6.13, "asymmetry": 0.34, "isotope": "61Ni", "quadrupole_coupling_size_MHz": 24.0, "highest_NQR_line_MHz": 12.2}, "P1": {"Vzz_1e21_V_per_m2": -7.09, "asymmetry": 0.62}, "P2": {"Vzz_1e21_V_per_m2": -7.34, "asymmetry": 0.65}, "O1": {"Vzz_1e21_V_per_m2": -12.5, "asymmetry": 0.46, "Vzz_axis": "at 88° to its shortest bond (to P)", "isotope": "17O", "quadrupole_coupling_size_MHz": 7.73, "highest_NQR_line_MHz": 2.23}, "O2": {"Vzz_1e21_V_per_m2": 13.0, "asymmetry": 0.37, "Vzz_axis": "at 26° to its shortest bond (to P)", "isotope": "17O", "quadrupole_coupling_size_MHz": 8.07, "highest_NQR_line_MHz": 2.36}, "O3": {"Vzz_1e21_V_per_m2": 10.1, "asymmetry": 0.76, "Vzz_axis": "at 25° to its shortest bond (to P)", "isotope": "17O", "quadrupole_coupling_size_MHz": 6.25, "highest_NQR_line_MHz": 1.72}, "O4": {"Vzz_1e21_V_per_m2": 14.0, "asymmetry": 0.31, "Vzz_axis": "at 21° to its shortest bond (to P)", "isotope": "17O", "quadrupole_coupling_size_MHz": 8.67, "highest_NQR_line_MHz": 2.55}, "O5": {"Vzz_1e21_V_per_m2": 9.65, "asymmetry": 0.08, "Vzz_axis": "towards a neighbouring P", "isotope": "17O", "quadrupole_coupling_size_MHz": 5.97, "highest_NQR_line_MHz": 1.79}, "O6": {"Vzz_1e21_V_per_m2": 11.3, "asymmetry": 0.59, "Vzz_axis": "at 25° to its shortest bond (to P)", "isotope": "17O", "quadrupole_coupling_size_MHz": 6.98, "highest_NQR_line_MHz": 1.98}}}, "ground_state": {"method": "r²SCAN+U", "program": "our DFT code", "energy_above_hull_meV_per_atom": 122, "magnetic_order": "ferromagnetic"}, "notes_on_the_results": {"notes": ["By Löwdin's projections, O1's p orbital along the axis of Vzz holds 1.80 electrons, and the two across it 1.48 each on average; O2's p orbital along the axis of Vzz holds 1.47 electrons, and the two across it 1.80 each on average; O4's p orbital along the axis of Vzz holds 1.47 electrons, and the two across it 1.80 each on average. These counts move charge from anions to cations, so they compare only between sites with like neighbours, and to about 0.03 electron. In our tests such counts followed large changes of a gradient, but not always those of about 10%.", "The remaining notes are on the crystal's structure and ground state.", "The electrons with a U may settle in several states, and this is the lowest that a search found in this cell."]}, "run_times": {"this_property": ["Our DFT code, r²SCAN+U single point with electric field gradients (34 atoms, 96 k-points, spin-polarised): 70 s on 16 vCPUs (AMD EPYC).", "Our DFT code, r²SCAN+U single point (34 atoms, 96 k-points, spin-polarised): 77 s on 16 vCPUs (AMD EPYC).", "Together these used 39 vCPU-minutes."]}}